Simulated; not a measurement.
{"formula": "Tl2VI4Br2", "space_group": "C2/m", "property": "magnetic ground state among collinear orders", "method": {"name": "r²SCAN+U+rVV10 (U = 1 eV on V)", "program": "dft", "known_error": "On oxides and halides with a U in our tests, it told rightly whether a magnet has a net moment or is an antiferromagnet in 158 of 184, missed measured ordered moments by 0.3 μB on average, and gave an order to 10 of 11 that really have none. Its competing phases and elements may have used any of our builds. Put on one zero, their energies agreed within 0.13 meV per atom in nine of ten, but about one magnetic run in fifty ended in another state."}, "notes": ["The moments are spins alone, and a site's is that within a sphere whose radius is about 0.4 of its atom's shortest bond.", "The values with spin–orbit coupling rest on a further run, with no atom moved and the spins started along c. All the others leave it out.", "In our tests on five chlorides and bromides, the gap in r²SCAN with a U was up to 1.5 eV too narrow.", "With spin–orbit coupling a gap in r²SCAN+U+rVV10 is usually too narrow, so it needn't be nearer the real one than the gap without."], "caution": "Some of these results are doubtful; see the notes after them.", "structure": {"cell": {"a": 12.334, "b": 7.919, "c": 6.246, "beta": 94.46}, "sites": [["Tl", "4i", 0.3538, 0, 0.754], ["V", "2a", 0, 0, 0], ["I", "8j", 0.1081, 0.2501, 0.7899], ["Br", "4i", 0.1408, 0, 0.2835]], "relaxed_in": "r²SCAN+U+rVV10 (U = 1 eV on V)", "starting_structure": "a calculated one from the Alexandria database"}, "values": {"magnetic_order": "ferromagnetic", "kind_of_order_is_decided_in_this_method": false, "net_moment_μB_per_formula_unit": 1.0, "magnetisation_T": 0.038, "site_moments_μB": {"V": 1.23, "I": -0.04, "Br": -0.08}, "with_spin_orbit": {"sizes_of_spin_moments_μB": {"V": 1.26}, "net_spin_moment_μB_per_formula_unit": 1.03}, "without_it_on_the_same_k_points": {"sizes_of_spin_moments_μB": {"V": 1.23}, "net_spin_moment_μB_per_formula_unit": 1.0}, "list_of_orders": [{"order": "spins opposed in none of the V–V pairs at 6.25 Å and half at 7.33 Å", "energy_meV_per_magnetic_atom": -0.1}, {"order": "parallel spins", "energy_meV_per_magnetic_atom": 0}, {"order": "spins opposed in none of the V–V pairs at 6.25 Å and all at 7.33 Å", "energy_meV_per_magnetic_atom": 1.1}, {"order": "spins opposed in all of the V–V pairs at 6.25 Å and half at 7.33 Å", "energy_meV_per_magnetic_atom": 4.5}]}, "ground_state": {"method": "r²SCAN+U+rVV10", "program": "dft", "energy_above_hull_meV_per_atom": 98}, "notes_on_the_results": {"notes": ["By their coarse meshes of k-points, the list's energies can be several meV off.", "The crystal's strongest bonds, judged by their lengths, formed layers before its relaxation, and now form a three-dimensional network.", "The magnetic order is undecided, since the lowest states are too close to rank with confidence. One of them has opposed spins and no net moment, and the values are for another.", "This is the lowest state found from 12 collinear starts. The list's distances and energies, per V, are from rougher runs with fewer k-points, on the structure relaxed from parallel spins. With the full k-points, and relaxed only where that promised a gain, the best other state lies 0.3 meV per V higher. In the rougher runs, an opposed order at +1.1 meV per V has a gap in r²SCAN+U+rVV10 that is 0.09 eV wider than parallel spins'. The list leaves out further states, from +4.9 up.", "The electrons with a U may settle in several states, and this is the lowest that a search found in this cell."]}}